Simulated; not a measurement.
{"formula": "CoRhPd", "space_group": "I4mm", "property": "magnetocrystalline anisotropy and orbital moments", "method": {"name": "r²SCAN with spin–orbit coupling, in the projected form, by second variation, summed by tetrahedra", "program": "dft", "known_error": "On 20 ferromagnetic metals in our tests, given their measured structures and orders, it had the measured easy direction for 16 and the anisotropy constant within a factor of two for 10, but another order can reverse its sign. r²SCAN has no unique form for spins that can tilt. On 60 random magnets with small cells, in the DFT code but with smearing, older PAW data and coarser k-meshes, the spin–orbit part in its multicollinear form, which we trust less, differed from the projected form's by a median of 21%, and had the other sign for 6. In the projected form, second variation came within 10% of self-consistent runs for 56 of the 58 of those that had both."}, "notes": ["The anisotropy field is 2K/M, the magnetic hardness is √(K/μ₀M²), and the bound on the energy product is for a coercivity as large as that field.", "The anisotropy is for 0 K, and includes the dipolar energy. We haven't tested the orbital moments against measurements.", "The remaining notes are on the crystal's structure and ground state.", "r²SCAN puts the magnetic metals Cr, Fe and Co too low in energy beside many of their compounds, so one that has been made can seem unstable, most of all where that element is among its competing phases.", "r²SCAN can give a metal moments that are too large, or that the real one lacks, and can choose the wrong order."], "caution": "Some of these results are doubtful; see the notes after them.", "structure": {"cell": {"a": 2.701, "c": 11.066}, "sites": [["Co", "2a", 0, 0, 0], ["Rh", "2a", 0, 0, 0.3494], ["Pd", "2a", 0, 0, 0.6643]], "relaxed_in": "r²SCAN", "starting_structure": "a calculated one from the Alexandria database"}, "values": {"anisotropy_constant_MJ_per_m3": 0.37, "anisotropy_energy_meV_per_magnetic_atom": 0.093, "easy_axis": "c", "direction_is_clear_of_the_k_point_error": true, "anisotropy_field_T": 0.91, "magnetic_hardness_parameter": 0.67, "bound_on_the_energy_product_kJ_per_m3": 203, "spin_magnetisation_T": 1.01, "orbital_moments_μB": {"spins along c": {"Co": 0.09, "Rh": 0.063, "Pd": 0.037}, "spins along a": {"Co": 0.085, "Rh": 0.076, "Pd": 0.037}}}, "ground_state": {"method": "r²SCAN", "program": "dft", "energy_above_hull_meV_per_atom": 37, "magnetic_order": "ferromagnetic"}, "notes_on_the_results": {"notes": ["Spin–orbit coupling is added to the collinear state by second variation. In r²SCAN the spin moments within atomic spheres are Co 2.29, Rh 0.96, Pd 0.38 μB. The magnetic atoms are taken to be those of Co.", "The easy axis is c. Spins at right angles to it, along a, cost 0.093 meV per magnetic atom more, so K = 0.367 MJ/m³, to within about 0.105 from the k-points and how they are summed.", "In meV per magnetic atom, the energy along a less that along c is made of +0.126 from spin–orbit coupling in second variation with smearing, −0.004 from removing the smearing and −0.030 from the dipolar fields between the atoms (without a sample's shape). Half the change in each element's spin–orbit energy is Co −0.040, Rh +0.547, Pd −0.393. That splits what two elements cause together equally between them, and would add up to the first part if second order were exact.", "Orbital moments are means over a site's atoms, projected on orthogonalised (Löwdin) atomic orbitals, in second variation, and positive where parallel to the atom's spin.", "The elements' parts nearly cancel, so second variation may be far off a self-consistent result.", "The dipolar part is summed over the spin density of the run without spin–orbit coupling. It leaves out each atom's field on itself, taking an atom to be all the points that lie nearest to it. With touching spheres as the atoms, it would be −0.029 meV per magnetic atom, in place of −0.030.", "In its projected form, r²SCAN sees the spin density only along the direction that is being tested, so a tilt of the spins away from that direction has no exchange field.", "The finest k-mesh has 30,375 points. The directions' energies are summed on it by tetrahedra, which have no smearing but converge more slowly with the k-mesh. The density, the spin and orbital moments and the elements' shares have a Gaussian smearing of 0.1 eV. The PAW data and the cutoff, of 561 eV, are the defaults of the DFT code.", "The remaining notes are on the crystal's structure and ground state.", "The ground state leaves out spin–orbit coupling, which is strong on Rh, and can change or remove the moments, and with them the order and any gap."]}, "run_times": {"this_property": ["r²SCAN single point (3 atoms, 1,125 k-points, spin-polarised): 22 s on 4 vCPUs (Intel Xeon).", "NumPy and SciPy, dipolar sum over the spin density: 2 s on 4 vCPUs (Intel Xeon).", "r²SCAN single point with force-theorem magnetic anisotropy, continued from the converged state, 2 runs (3 atoms, 1,125 k-points, spin-polarised): 2.2 min (9,000-point k-mesh for the non-self-consistent bands) and 4.6 min (30,375-point k-mesh for the non-self-consistent bands) on 4 vCPUs (Intel Xeon).", "Together these used 29 vCPU-minutes."]}}